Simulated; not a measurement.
{"formula": "Y4BiSb3", "space_group": "Pm-3m", "property": "relaxed structure and formation energy", "method": {"name": "r²SCAN+rVV10", "program": "dft"}, "notes": ["A learned potential took the relaxation's first steps, and DFT finished it. No distortion of lower symmetry was looked for, except any that an order of spins or orbitals brings, so the crystal may be unstable against one.", "The values with spin–orbit coupling rest on a further run, with no atom moved. All the others leave it out.", "The hull is built from a list of measured and predicted phases of these elements, in the same method. Most of those were relaxed by a learned potential and then loosely by DFT, which in a few left the potential's cell as it was.", "In our tests the cohesive energies of 22 transition metals missed by 0.4 eV per atom on average, and a compound carries its elements' errors in proportion.", "Without spin–orbit coupling, which lowers free atoms of Tl, Pb, Bi and Po, the cohesive energy is too high.", "The states at the Fermi level are averaged over about 0.1 eV.", "A label such as Y1 counts that element's sites, in the structure's order.", "The formation energy is relative to hcp Y (ferromagnetic in r²SCAN+rVV10, unlike the real metal; the moments lower that metal by about 40 meV per Y atom), rhombohedral Bi and rhombohedral Sb.", "Our list of phases has no other structure of this formula, so none was compared."], "values": {"formation_energy_eV_per_atom": -1.335, "energy_above_hull_meV_per_atom": 3, "cohesive_energy_eV_per_atom": 4.87, "band_gap_eV": 0.0, "states_at_fermi_level_per_eV_per_atom": 0.1, "unenhanced_sommerfeld_coefficient_mJ_per_K2_per_mol_of_atoms": 0.24, "density_g_per_cm3": 6.44, "volume_Å3_per_atom": 29.95, "magnetic_order": "none", "formation_energy_with_spin_orbit_eV_per_atom": -1.335, "band_gap_with_spin_orbit_eV": 0.0, "states_at_fermi_level_with_spin_orbit_per_eV_per_atom": 0.1, "dimensions_of_bonding": 3, "is_polar": false, "nearest_neighbours_Å": {"Y–Bi": 3.11, "Y–Sb": 3.11}, "neighbours": {"Y1": "6 Sb at 3.11 Å [octahedron]", "Y2": "2 Bi at 3.11 Å and 4 Sb at 3.11 Å", "Bi": "6 Y at 3.11 Å [octahedron]", "Sb": "6 Y at 3.11 Å [octahedron]"}, "lowest_mixture_of_other_formulas": [{"formula": "Y5BiSb4", "space_group": "R-3m", "share_of_atoms": 0.938, "formation_energy_eV_per_atom": -1.352, "structure_is_by_analogy": true}, {"formula": "YBi", "space_group": "Fm-3m", "share_of_atoms": 0.062, "formation_energy_eV_per_atom": -1.141, "structure_is_from": "the Materials Project"}], "energy_above_that_mixture_meV_per_atom": 3}, "structure": {"cell": {"a": 6.211}, "sites": [["Y", "1a", 0, 0, 0], ["Y", "3c", 0, 0.5, 0.5], ["Bi", "1b", 0.5, 0.5, 0.5], ["Sb", "3d", 0.5, 0, 0]], "relaxed_in": "r²SCAN+rVV10", "before_relaxation": {"source": "a calculated one from the Alexandria database", "space_group": "Pm-3m", "cell": {"a": 6.237}, "sites": [["Y", "1a", 0, 0, 0], ["Y", "3c", 0, 0.5, 0.5], ["Bi", "1b", 0.5, 0.5, 0.5], ["Sb", "3d", 0.5, 0, 0]]}}, "notes_on_the_results": {"notes": ["The relaxed crystal is itself among the listed phases, one from Alexandria.", "No lower state came from starting with parallel spins.", "It has no gap, as the valence and conduction bands overlap, by at least 0.34 eV.", "With spin–orbit coupling it has no gap, as the valence and conduction bands overlap by at least 0.37 eV. Without it there is none, as they overlap by at least 0.34 eV. The two overlaps come from different k-points, so a change in them needn't all be the coupling's."], "on_the_method": {"known_error": "On compounds with a large volume per atom in our tests, it missed measured formation enthalpies by 0.06 eV per atom and volumes by 1.7% on average. Its competing phases and elements may have used any of our builds. Put on one zero, their energies agreed within 0.13 meV per atom in nine of ten, but about one magnetic run in fifty ended in another state."}}, "run_times": {"relaxation_and_ground_state": ["The learned potential PET-MAD, first guess at the structure, which DFT may not use (8 atoms): 10 s on 4 vCPUs (Intel Xeon).", "r²SCAN+rVV10 single point, 5 runs (8 atoms): from 6 s (128 k-points, spin-polarised, light settings) to 10 s (500 k-points) on 4 vCPUs (AMD EPYC), summing to 43 s.", "r²SCAN+rVV10 relaxation (8 atoms, 5×5×5 k-mesh, 4 steps): 9 s on 4 vCPUs (AMD EPYC).", "r²SCAN+rVV10 relaxation (8 atoms, 256 k-points, 3 steps): 7 s on 16 vCPUs (AMD EPYC).", "r²SCAN+rVV10 single point with band energies, 3 runs (8 atoms, 256 k-points): from 6 s to 11 s (both of those: bands at 17 k-points) on 4 vCPUs (AMD EPYC), summing to 25 s.", "r²SCAN+rVV10 single point with band energies (8 atoms, 256 k-points, bands at 142 k-points): 8 s on 16 vCPUs (AMD EPYC).", "r²SCAN+rVV10 single point with density of states (8 atoms, 5×5×5 k-mesh, 10×10×10 k-mesh for the density of states): 9 s on 4 vCPUs (AMD EPYC).", "r²SCAN+rVV10+SOC single point with density of states (8 atoms, 5×5×5 k-mesh, 10×10×10 k-mesh for the density of states): 12 s on 16 vCPUs (AMD EPYC).", "r²SCAN+rVV10+SOC single point with band energies (8 atoms, 5×5×5 k-mesh, bands at 10 k-points): 8 s on 16 vCPUs (AMD EPYC).", "Together these used 16 vCPU-minutes."]}}